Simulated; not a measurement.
{"formula": "CaLa4Y3Te8", "space_group": "R-3m", "property": "orbital make-up of the electronic states", "method": {"name": "r²SCAN+rVV10, with Löwdin's projections of the states", "program": "our DFT code", "known_error": "In our tests on 61 crystals, our DFT code and VASP agreed within 0.05 eV on a centre and 1 point on a share nine times in ten, but another choice of orbitals often changes a share by 10 to 60% of itself, and typically moves a centre by 0.1 eV, or by 0.3 for an early metal's d and 0.7 for a metal's p."}, "notes": ["Our DFT code projects the states on free atoms' orbitals, made orthogonal by Löwdin's method, and our own script averages over energy, so counts and shares are approximate.", "A shell's centre is the mean energy of the middle 80% of its filled states, over all its element's atoms, and its marks are the means around their 10% and 90% points. Its count includes its share of the bonds, so a formally empty shell has one too.", "Energies are from the Fermi level, and states are counted down to −12 eV, or −17 for La 5d, Y 4d, Te 5s and Te 5p. A shell may have gaps between its marks, so its centre is a mean and needn't be a level. Weight in a distant band can pull a mark far out, and the centre too.", "Densities of states are of both spins, and are converged to about 5%, except beside narrow peaks and in dips. Those at the Fermi level are averaged over about 0.1 eV, so beside a steep edge they take in its tail.", "The rest of the states lies in shells that aren't named, such as most elements' outer s, or in no orbital, as between the atoms. Most metals' empty p shells aren't projected on, so their neighbours' counts and shares take in part of that weight.", "The empty d shell of Ca is projected on for the shares, and not for the counts.", "The d shells of Ca, La and Y are wide enough to take in part of the neighbours' states, so their weight in the filled states and at the Fermi level can be too high.", "The f shell of La is empty in the free atom, so its count is mixed in from other states, and its weight in the filled states and at the Fermi level depends much on the projection.", "These states are calculated without spin–orbit coupling, which would split Te 5p."], "structure": {"cell": {"a": 8.887, "c": 22.134}, "sites": [["Ca", "3a", 0, 0, 0], ["La", "3b", 0, 0, 0.5], ["La", "9d", 0.5, 0, 0.5], ["Y", "9e", 0.5, 0, 0], ["Te", "6c", 0, 0, 0.2557], ["Te", "18h", 0.1661, 0.8339, 0.5889]], "relaxed_in": "r²SCAN+rVV10", "starting_structure": "a calculated one from the Alexandria database"}, "values": {"filled_shells": {"La 5d": {"electrons_per_atom": 2.3, "centre_eV": null, "lower_mark_eV": null, "upper_mark_eV": -0.2}, "La 4f": {"electrons_per_atom": 0.2, "centre_eV": -2.01, "lower_mark_eV": -4.4, "upper_mark_eV": -0.1}, "Y 4d": {"electrons_per_atom": 2.2, "centre_eV": null, "lower_mark_eV": null, "upper_mark_eV": -0.3}, "Te 5s": {"electrons_per_atom": 1.6, "centre_eV": -12.54, "lower_mark_eV": -12.8, "upper_mark_eV": -12.3}, "Te 5p": {"electrons_per_atom": 4.5, "centre_eV": -4.24, "lower_mark_eV": -5.4, "upper_mark_eV": -3.4}}, "states_at_the_fermi_level_per_eV_per_atom": 0.57, "mean_states_per_eV_per_atom_in_ranges_from_the_fermi_level": {"−1.5 to 0 eV": 0.29, "−0.3 to 0 eV": 0.48, "0 to 0.3 eV": 0.67, "0 to 1.5 eV": 2.19}, "shares_at_the_fermi_level_percent": {"La 5d": 46, "Y 4d": 27, "La 4f": 10, "Te 5p": 7, "Ca 3d": 3, "the rest": 7}, "states_at_the_fermi_level_per_eV_per_atom_of_its_element": {"Ca 3d": 0.28, "La 5d": 1.04, "La 4f": 0.23, "Y 4d": 0.84, "Te 5s": 0.005, "Te 5p": 0.075}}, "ground_state": {"method": "r²SCAN+rVV10", "program": "our DFT code", "energy_above_hull_meV_per_atom": 20, "magnetic_order": "none"}, "notes_on_the_results": {"notes": ["Part of La 5d lies far down, among the s bands, which pull its lower mark down to −8.7 eV, and can pull its centre too, which comes out at −3.07 eV, so neither is given as a value.", "Part of Y 4d lies far down, among the s bands, which pull its lower mark down to −9.0 eV, and can pull its centre too, which comes out at −3.30 eV, so neither is given as a value.", "Within 1.5 eV of the Fermi level the density of states, per eV and atom and averaged over about 0.1 eV, is highest (6.83) at +1.40 eV. Within 1.5 eV of the Fermi level it is lowest (0.061) at the lower end of that range."]}, "run_times": {"this_property": ["Our DFT code, r²SCAN+rVV10 single point with density of states, 2 runs (16 atoms, 5×5×5 k-mesh, 9×9×9 k-mesh for the density of states): 34 s to 1.9 min each on 16 vCPUs.", "Of these, the runs added for the analysis of the shells (methods run: r²SCAN+rVV10) used 9.1 vCPU-minutes.", "Of these, the runs added for the analysis of the Fermi level (methods run: r²SCAN+rVV10) used 30 vCPU-minutes.", "A calculation may also rest on runs that weren't added for it."]}}